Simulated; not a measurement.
{"formula": "In4Sn3O12", "space_group": "P1", "property": "Bader charges", "method": {"name": "r²SCAN, with Bader's analysis of the density", "program": "our DFT code", "known_error": "In our tests on over 100 crystals, our DFT code's and VASP's mean charges of an element differed by 0.01 e in the median, and by about 0.3 e at most, in perchlorates, where our DFT code's match a calculation with all the electrons."}, "notes": ["Sites are numbered by element in the order of the structure's list, and are given only where an element's atoms differ by 0.05 e or more.", "A Bader charge is not an oxidation state: in a salt it's usually smaller, and in an alloy it also counts how the atoms share the space.", "Our own script averages the atoms' charges, and gives any maximum of the density on a bond between two like atoms of a non-metal or metalloid to those atoms.", "The values leave out spin–orbit coupling.", "The remaining notes are on the crystal's structure and ground state.", "The gap of an oxide of Zn, Cd, In or tetravalent Sn in r²SCAN is often half the real one."], "structure": {"cell": {"a": 6.214, "b": 6.28, "c": 12.418, "alpha": 99.69, "beta": 99.26, "gamma": 99.4}, "sites": [["In", "1a", 0, 0, 0], ["In", "1a", 0.0014, 0.0001, 0.5053], ["In", "1a", 0.0874, 0.2599, 0.2806], ["In", "1a", 0.2528, 0.5538, 0.0445], ["In", "1a", 0.5366, 0.1795, 0.6495], ["In", "1a", 0.7051, 0.4706, 0.9129], ["In", "1a", 0.7098, 0.4728, 0.4164], ["In", "1a", 0.79, 0.7312, 0.6952], ["Sn", "1a", 0.0821, 0.2639, 0.7804], ["Sn", "1a", 0.2546, 0.5438, 0.5466], ["Sn", "1a", 0.3961, 0.8681, 0.8461], ["Sn", "1a", 0.3989, 0.8659, 0.3477], ["Sn", "1a", 0.5314, 0.1893, 0.147], ["Sn", "1a", 0.7909, 0.7311, 0.1917], ["O", "1a", 0.0806, 0.9118, 0.2917], ["O", "1a", 0.0861, 0.9382, 0.8072], ["O", "1a", 0.2168, 0.2991, 0.6443], ["O", "1a", 0.2191, 0.2773, 0.1373], ["O", "1a", 0.2939, 0.5526, 0.8727], ["O", "1a", 0.2999, 0.5591, 0.3832], ["O", "1a", 0.3417, 0.9788, 0.5006], ["O", "1a", 0.3511, 0.9564, 0.01], ["O", "1a", 0.4379, 0.7722, 0.684], ["O", "1a", 0.4612, 0.7522, 0.1928], ["O", "1a", 0.4808, 0.1815, 0.8179], ["O", "1a", 0.4924, 0.1754, 0.3099], ["O", "1a", 0.5633, 0.452, 0.5561], ["O", "1a", 0.5738, 0.4406, 0.0571], ["O", "1a", 0.7076, 0.8056, 0.8861], ["O", "1a", 0.7156, 0.8106, 0.3901], ["O", "1a", 0.7977, 0.0399, 0.1412], ["O", "1a", 0.808, 0.4504, 0.2523], ["O", "1a", 0.8265, 0.0466, 0.6458], ["O", "1a", 0.8275, 0.4453, 0.7567], ["O", "1a", 0.9671, 0.6919, 0.0608], ["O", "1a", 0.9795, 0.2852, 0.9337], ["O", "1a", 0.9858, 0.6834, 0.5573], ["O", "1a", 0.9874, 0.2875, 0.4392]], "relaxed_in": "r²SCAN", "starting_structure": "a calculated one from the Materials Project"}, "values": {"mean_charges_e": {"In": 2.0, "Sn": 2.56, "O": -1.31}, "charges_of_unlike_sites_e": {"Sn1": 2.56, "Sn2": 2.55, "Sn3": 2.58, "Sn4": 2.59, "Sn5": 2.54, "Sn6": 2.55}, "mean_basin_volumes_Å3": {"In": 11.7, "Sn": 10.3, "O": 12.8}}, "ground_state": {"method": "r²SCAN", "program": "our DFT code", "energy_above_hull_meV_per_atom": 39, "magnetic_order": "none"}, "run_times": {"this_property": ["Our DFT code, r²SCAN single point with Bader charges (38 atoms, 100 k-points): 42 s on 16 vCPUs (AMD EPYC)."]}}